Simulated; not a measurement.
{"series": "A free film of tetragonal (P4₂/nmc) HfO2 with (101) faces, 5 layers of cations thick, bare", "what_changes": "the strain", "about": "These values are gathered from the members' own records, and the series may have further members that aren't given here. A pair of members is compared in the methods that have both. The methods disagree on it if two put it in opposite orders, each by more than any stated margin, and it's otherwise too close to tell if one is within that margin. Signs are counted likewise. A percentage is null where the mean size is within the margin. Agreement between methods doesn't show that they're right.", "quantities": [{"quantity": "the mean surface energy of its two faces, in J/m²", "methods_and_checks": ["Single points, in VASP unless another code is named, on r²SCAN+rVV10 structures that the learned potential PET-MAD searched, at 0 K with static nuclei. One-shot HSE06 is HSE06's energy and levels on r²SCAN+rVV10's orbitals, without self-consistency. r²SCAN+rVV10's bare surface energies, as means over Wulff shapes, against 17 measured on oxides, nearly all by calorimetry on powders: 28% off on average (our mark is 25%), and 7 are too large in size; the changes between them are 79% off (mark 50%), and 37 of 49 go the right way. This missed our marks. The measurements disagree too: monoclinic ZrO2 has 3.45 J/m² by its heat of solution (Radha et al., 2009), and 1.93 by that of adsorbing water (Drazin and Castro, 2015). r²SCAN+rVV10's shifts of the outer atoms, against 18 from diffraction on TiO2, Al2O3, MgO and ZnO: 64% off on average (our mark is 40%), and 12 are too large in size; 16 of 18 have the right sign. This missed our marks. A search with twice the effort, from another seed, found a lower form, by over 0.02 J/m², in 0 of 40 bare films that keep their phase. The largest gain was 0.00 J/m², or 0% of their mean surface energy. The records give the forms so found, but a film with no such start may have missed as much."], "members": [{"member": "at -3% biaxial strain", "r²SCAN+rVV10": 1.462, "r²SCAN": 1.322, "PBEsol": 1.179, "LDA": 1.196, "one-shot HSE06": 1.222}, {"member": "at -1.5% biaxial strain", "r²SCAN+rVV10": 1.439, "r²SCAN": 1.208, "PBEsol": 1.127, "LDA": 1.333, "one-shot HSE06": 1.092}, {"member": "at its crystal's own lattice", "note": "A film that we count as having left this phase is 0.09 J/m² lower in r²SCAN+rVV10.", "r²SCAN+rVV10": 1.557, "r²SCAN": 1.316, "PBEsol": 1.242, "LDA": 1.477, "one-shot HSE06": 1.203}, {"member": "at +1.5% biaxial strain", "note": "A film that we count as having left this phase is 0.11 J/m² lower in r²SCAN+rVV10. Any faces with which it leaves its phase are passed over, so its faces needn't be those that it has at other thicknesses.", "r²SCAN+rVV10": 1.623, "r²SCAN": 1.372, "PBEsol": 1.291, "LDA": 1.521, "one-shot HSE06": 1.24}, {"member": "at +3% biaxial strain", "note": "It keeps its phase only while its symmetry is held.", "r²SCAN+rVV10": 1.781, "r²SCAN": 1.545, "PBEsol": 1.461, "LDA": 1.697, "one-shot HSE06": 1.438}, {"member": "with its lattice free", "note": "It has left its phase, as it was cut."}], "agreement": {"margin": 0.02, "all methods": {"on_each_member's_sign": {"agree": 5, "disagree": 0}, "on_each_pair's_order": {"agree": 7, "disagree": 1, "too_close_to_tell": 2}}, "r²SCAN against r²SCAN+rVV10": {"on_each_member's_sign": {"agree": 5, "disagree": 0}, "on_each_pair's_order": {"agree": 9, "disagree": 0, "too_close_to_tell": 1}, "mean_difference": -0.22, "mean_absolute_difference_as_percent_of_the_mean_size": 14.0, "mean_absolute_difference_in_changes_between_members_as_percent_of_their_mean_size": 27.5}, "PBEsol against r²SCAN+rVV10": {"on_each_member's_sign": {"agree": 5, "disagree": 0}, "on_each_pair's_order": {"agree": 10, "disagree": 0}, "mean_difference": -0.312, "mean_absolute_difference_as_percent_of_the_mean_size": 19.9, "mean_absolute_difference_in_changes_between_members_as_percent_of_their_mean_size": 12.5}, "LDA against r²SCAN+rVV10": {"on_each_member's_sign": {"agree": 5, "disagree": 0}, "on_each_pair's_order": {"agree": 9, "disagree": 1}, "mean_difference": -0.128, "mean_absolute_difference_as_percent_of_the_mean_size": 8.1, "mean_absolute_difference_in_changes_between_members_as_percent_of_their_mean_size": 46.6}, "one-shot HSE06 against r²SCAN+rVV10": {"on_each_member's_sign": {"agree": 5, "disagree": 0}, "on_each_pair's_order": {"agree": 8, "disagree": 0, "too_close_to_tell": 2}, "mean_difference": -0.333, "mean_absolute_difference_as_percent_of_the_mean_size": 21.2, "mean_absolute_difference_in_changes_between_members_as_percent_of_their_mean_size": 35.1}}}, {"quantity": "the film's energy over the compound's usual crystal, in meV per cation", "methods_and_checks": ["Single points, in VASP unless another code is named, on r²SCAN+rVV10 structures that the learned potential PET-MAD searched, at 0 K with static nuclei. One-shot HSE06 is HSE06's energy and levels on r²SCAN+rVV10's orbitals, without self-consistency. r²SCAN+rVV10's bare surface energies, as means over Wulff shapes, against 17 measured on oxides, nearly all by calorimetry on powders: 28% off on average (our mark is 25%), and 7 are too large in size; the changes between them are 79% off (mark 50%), and 37 of 49 go the right way. This missed our marks. The measurements disagree too: monoclinic ZrO2 has 3.45 J/m² by its heat of solution (Radha et al., 2009), and 1.93 by that of adsorbing water (Drazin and Castro, 2015). r²SCAN+rVV10's shifts of the outer atoms, against 18 from diffraction on TiO2, Al2O3, MgO and ZnO: 64% off on average (our mark is 40%), and 12 are too large in size; 16 of 18 have the right sign. This missed our marks. A search with twice the effort, from another seed, found a lower form, by over 0.02 J/m², in 0 of 40 bare films that keep their phase. The largest gain was 0.00 J/m², or 0% of their mean surface energy. The records give the forms so found, but a film with no such start may have missed as much."], "members": [{"member": "at -3% biaxial strain", "r²SCAN+rVV10": 513.9, "r²SCAN": 475.7, "PBEsol": 436.8, "LDA": 457.0, "one-shot HSE06": 448.3}, {"member": "at -1.5% biaxial strain", "r²SCAN+rVV10": 526.4, "r²SCAN": 484.7, "PBEsol": 447.9, "LDA": 477.8, "one-shot HSE06": 458.8}, {"member": "at its crystal's own lattice", "note": "A film that we count as having left this phase is 0.09 J/m² lower in r²SCAN+rVV10.", "r²SCAN+rVV10": 562.2, "r²SCAN": 514.6, "PBEsol": 481.3, "LDA": 526.8, "one-shot HSE06": 491.0}, {"member": "at +1.5% biaxial strain", "note": "A film that we count as having left this phase is 0.11 J/m² lower in r²SCAN+rVV10. Any faces with which it leaves its phase are passed over, so its faces needn't be those that it has at other thicknesses.", "r²SCAN+rVV10": 604.8, "r²SCAN": 548.0, "PBEsol": 515.8, "LDA": 574.9, "one-shot HSE06": 519.8}, {"member": "at +3% biaxial strain", "note": "It keeps its phase only while its symmetry is held.", "r²SCAN+rVV10": 695.9, "r²SCAN": 635.5, "PBEsol": 605.8, "LDA": 683.7, "one-shot HSE06": 614.7}, {"member": "with its lattice free", "note": "It has left its phase, as it was cut.", "r²SCAN+rVV10": 434.9, "r²SCAN": 384.6, "PBEsol": 350.5, "LDA": 392.5, "one-shot HSE06": 349.3}], "agreement": {"margin": 3.0, "all methods": {"on_each_member's_sign": {"agree": 6, "disagree": 0}, "on_each_pair's_order": {"agree": 15, "disagree": 0}}, "r²SCAN against r²SCAN+rVV10": {"on_each_member's_sign": {"agree": 6, "disagree": 0}, "on_each_pair's_order": {"agree": 15, "disagree": 0}, "mean_difference": -49.2, "mean_absolute_difference_as_percent_of_the_mean_size": 8.8, "mean_absolute_difference_in_changes_between_members_as_percent_of_their_mean_size": 9.9}, "PBEsol against r²SCAN+rVV10": {"on_each_member's_sign": {"agree": 6, "disagree": 0}, "on_each_pair's_order": {"agree": 15, "disagree": 0}, "mean_difference": -83.3, "mean_absolute_difference_as_percent_of_the_mean_size": 15.0, "mean_absolute_difference_in_changes_between_members_as_percent_of_their_mean_size": 6.2}, "LDA against r²SCAN+rVV10": {"on_each_member's_sign": {"agree": 6, "disagree": 0}, "on_each_pair's_order": {"agree": 15, "disagree": 0}, "mean_difference": -37.6, "mean_absolute_difference_as_percent_of_the_mean_size": 6.8, "mean_absolute_difference_in_changes_between_members_as_percent_of_their_mean_size": 17.8}, "one-shot HSE06 against r²SCAN+rVV10": {"on_each_member's_sign": {"agree": 6, "disagree": 0}, "on_each_pair's_order": {"agree": 15, "disagree": 0}, "mean_difference": -76.0, "mean_absolute_difference_as_percent_of_the_mean_size": 13.7, "mean_absolute_difference_in_changes_between_members_as_percent_of_their_mean_size": 10.1}}}, {"quantity": "the film's gap, in eV", "methods_and_checks": ["Single points, in VASP unless another code is named, on r²SCAN+rVV10 structures that the learned potential PET-MAD searched, at 0 K with static nuclei. One-shot HSE06 is HSE06's energy and levels on r²SCAN+rVV10's orbitals, without self-consistency. The crystals' ionisation energies in HSE06, one-shot or self-consistent, against 9 from photoemission on oxides and GaN: 7% off on average (our mark is 10%), and 3 are too large in size; the changes between them are 71% off (mark 50%), and 24 of 27 go the right way. This missed our marks. A search with twice the effort, from another seed, found a lower form, by over 0.02 J/m², in 0 of 40 bare films that keep their phase. The largest gain was 0.00 J/m², or 0% of their mean surface energy. The records give the forms so found, but a film with no such start may have missed as much. One-shot gaps are wider than self-consistent ones by 10% in TiO2, 32% in CeO2, and within 5% of them in our other compounds that had both."], "members": [{"member": "at -3% biaxial strain", "r²SCAN+rVV10": 4.87, "one-shot HSE06": 6.08}, {"member": "at -1.5% biaxial strain", "r²SCAN+rVV10": 4.8, "one-shot HSE06": 6.01}, {"member": "at its crystal's own lattice", "note": "A film that we count as having left this phase is 0.09 J/m² lower in r²SCAN+rVV10.", "r²SCAN+rVV10": 4.77, "one-shot HSE06": 6.0}, {"member": "at +1.5% biaxial strain", "note": "A film that we count as having left this phase is 0.11 J/m² lower in r²SCAN+rVV10. Any faces with which it leaves its phase are passed over, so its faces needn't be those that it has at other thicknesses.", "r²SCAN+rVV10": 4.64, "one-shot HSE06": 5.87}, {"member": "at +3% biaxial strain", "note": "It keeps its phase only while its symmetry is held.", "r²SCAN+rVV10": 4.65, "one-shot HSE06": 5.93}, {"member": "with its lattice free", "note": "It has left its phase, as it was cut.", "r²SCAN+rVV10": 4.85, "one-shot HSE06": 6.01}], "agreement": {"margin": 0.05, "one-shot HSE06 against r²SCAN+rVV10": {"on_each_member's_sign": {"agree": 6, "disagree": 0}, "on_each_pair's_order": {"agree": 10, "disagree": 0, "too_close_to_tell": 5}, "mean_difference": 1.22, "mean_absolute_difference_as_percent_of_the_mean_size": 25.6, "mean_absolute_difference_in_changes_between_members_as_percent_of_their_mean_size": 38.2}}}, {"quantity": "the crystal's ionisation energy through the film's faces, as their mean, in eV", "methods_and_checks": ["Single points, in VASP unless another code is named, on r²SCAN+rVV10 structures that the learned potential PET-MAD searched, at 0 K with static nuclei. One-shot HSE06 is HSE06's energy and levels on r²SCAN+rVV10's orbitals, without self-consistency. The crystals' ionisation energies in HSE06, one-shot or self-consistent, against 9 from photoemission on oxides and GaN: 7% off on average (our mark is 10%), and 3 are too large in size; the changes between them are 71% off (mark 50%), and 24 of 27 go the right way. This missed our marks. A search with twice the effort, from another seed, found a lower form, by over 0.02 J/m², in 0 of 40 bare films that keep their phase. The largest gain was 0.00 J/m², or 0% of their mean surface energy. The records give the forms so found, but a film with no such start may have missed as much. One-shot gaps are wider than self-consistent ones by 10% in TiO2, 32% in CeO2, and within 5% of them in our other compounds that had both."], "members": [{"member": "at -3% biaxial strain", "r²SCAN+rVV10": 7.93, "one-shot HSE06": 8.65}, {"member": "at -1.5% biaxial strain", "r²SCAN+rVV10": 7.76, "one-shot HSE06": 8.46}, {"member": "at its crystal's own lattice", "note": "A film that we count as having left this phase is 0.09 J/m² lower in r²SCAN+rVV10.", "r²SCAN+rVV10": 7.68, "one-shot HSE06": 8.38}, {"member": "at +1.5% biaxial strain", "note": "A film that we count as having left this phase is 0.11 J/m² lower in r²SCAN+rVV10. Any faces with which it leaves its phase are passed over, so its faces needn't be those that it has at other thicknesses.", "r²SCAN+rVV10": 7.71, "one-shot HSE06": 8.41}, {"member": "at +3% biaxial strain", "note": "It keeps its phase only while its symmetry is held.", "r²SCAN+rVV10": 7.45, "one-shot HSE06": 8.14}, {"member": "with its lattice free", "note": "It has left its phase, as it was cut."}], "agreement": {"margin": 0.05, "one-shot HSE06 against r²SCAN+rVV10": {"on_each_member's_sign": {"agree": 5, "disagree": 0}, "on_each_pair's_order": {"agree": 8, "disagree": 0, "too_close_to_tell": 2}, "mean_difference": 0.702, "mean_absolute_difference_as_percent_of_the_mean_size": 9.1, "mean_absolute_difference_in_changes_between_members_as_percent_of_their_mean_size": 5.8}}}, {"quantity": "the mean surface stress, in N/m", "methods_and_checks": ["Single points, in VASP unless another code is named, on r²SCAN+rVV10 structures that the learned potential PET-MAD searched, at 0 K with static nuclei. One-shot HSE06 is HSE06's energy and levels on r²SCAN+rVV10's orbitals, without self-consistency. It hasn't been checked against measurements. A search with twice the effort, from another seed, found a lower form, by over 0.02 J/m², in 0 of 40 bare films that keep their phase. The largest gain was 0.00 J/m², or 0% of their mean surface energy. The records give the forms so found, but a film with no such start may have missed as much."], "members": [{"member": "at -3% biaxial strain", "r²SCAN+rVV10": -2.52}, {"member": "at -1.5% biaxial strain", "r²SCAN+rVV10": 4.84}, {"member": "at its crystal's own lattice", "note": "A film that we count as having left this phase is 0.09 J/m² lower in r²SCAN+rVV10.", "r²SCAN+rVV10": 5.72}, {"member": "at +1.5% biaxial strain", "note": "A film that we count as having left this phase is 0.11 J/m² lower in r²SCAN+rVV10. Any faces with which it leaves its phase are passed over, so its faces needn't be those that it has at other thicknesses.", "r²SCAN+rVV10": 2.34}, {"member": "at +3% biaxial strain", "note": "It keeps its phase only while its symmetry is held.", "r²SCAN+rVV10": 5.29}]}]}